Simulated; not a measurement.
{"formula": "Y2PtCu", "space_group": "Pmc2_1", "property": "optical response and colour of a metal", "method": {"name": "r²SCAN", "program": "dft", "known_error": "In our tests on 21 metals, its reflectance near 633 nm missed the measured one by 4 percentage points in the median, but by 19 to 28 in copper, TiN and AuAl₂, and in an earlier test by 38 in VN."}, "notes": ["The spectrum is that of independent particles, without local fields or spin–orbit coupling. The free electrons' damping isn't calculated, but taken as 0.1 eV. The transitions between bands are smeared by 0.1 eV, and their lifetimes, which would smooth peaks and dips, are left out.", "A reflectance is a flat surface's at normal incidence, and the colour is that of its mirror reflection in daylight. They and ε are means over polarisations. The film is free-standing and has that mean ε, and the sunlight is AM1.5G. The sphere is far smaller than the wavelength, and a value for a range is a mean over photon energy.", "r²SCAN puts the filled d bands of Cu too high, so any transitions from them begin too low, in a true metal by some tenths of an eV.", "The lowest plasmon is taken as the first energy at which ε₁ rises through zero with an ε₂ under 2, or under 5 if that zero is sharp. The strongest peak of energy loss can lie far higher. Over 8 eV ε₁ often grazes zero, so the plasmon can be many eV wide, and another zero could have counted. Its energy hasn't been tested against measurement."], "values": {"unscreened_plasma_energy_of_free_electrons_eV": 3.29, "least_unscreened_plasma_energy_over_polarisations_eV": 2.88, "polarisation_of_plasmon_and_onset": "along c", "lowest_plasmon_eV": 12.66, "interband_onset_eV": null, "reflectance_percent": {"450 nm": 42, "550 nm": 48, "633 nm": 55, "650 nm": 58}, "permittivity_at_633_nm": {"ε1": -5.0, "ε2": 12}, "interband_ε2": {"0.5 eV": 73, "0.75 eV": 56, "1 eV": 39, "1.25 eV": 29, "1.5 eV": 22, "2 eV": 12, "3 eV": 9.9, "5 eV": 6.8}, "plasmonic_quality_−ε1/ε2_at_633_nm": 0.42, "colour_CIELAB": {"L*": 75, "a*": 4, "b*": 7, "C*": 8}, "sunlight_absorbed_by_an_opaque_piece_percent": 41, "daylight_through_a_10_nm_film_percent": 38, "width_of_hyperbolic_range_eV": 0.0, "absorption_of_a_small_sphere_in_water_um2_per_um3": {"400 to 700 nm": 23, "700 to 1350 nm": 5.5}, "mean_interband_ε2_from_800_to_2500_nm": 42}, "structure": {"cell": {"a": 4.436, "b": 5.509, "c": 7.155}, "sites": [["Y", "2a", 0, 0.1175, 0], ["Y", "2b", 0.5, 0.3932, 0.3676], ["Pt", "2a", 0, 0.381, 0.6474], ["Cu", "2b", 0.5, 0.1117, 0.7192]], "relaxed_in": "r²SCAN", "starting_structure": "a guess, made by putting other elements into another crystal's structure, and relaxing or resizing it with learned potentials"}, "ground_state": {"method": "r²SCAN", "program": "dft", "energy_above_hull_meV_per_atom": 0, "magnetic_order": "none"}, "notes_on_the_results": {"notes": ["The free electrons' plasma energy is 3.29 eV (3.3 along a, 2.9 along b and 3.7 along c). The plasmon is given for light polarised along c, where the crystal conducts best. That polarisation's ε₁ first rises through zero at 2.83 eV, but with an ε₂ of 8.7 that is too damped to count as a plasmon. The lowest zero that is sharp, or has little loss, is the plasmon at 12.66 eV.", "For light polarised along c, the ε₂ of the transitions between bands is already over 1 at 0.3 eV, the lowest energy that is looked at, so no onset is given. A clear window, in which it stays under 1 just above the plasmon, is looked for only where the plasmon lies under 5 eV.", "At 633 nm, depending on the polarisation, it reflects 51% along a, 57% along b and 59% along c, a contrast of 8 points.", "The absorption of a small sphere of it in water has no strong, clear peak between 0.5 and 5 eV, but rises to 73 μm² per μm³ by 5 eV. The sphere's plasmon needs ε₁ near −3.5 and a small ε₂.", "From 3.03 eV to 4.31 eV, ε₁ is negative for one polarisation and positive for another, and that is the widest of several such stretches. But to count as hyperbolic it has to be larger in size than ε₂ in both, and no such range is 0.05 eV wide. Within that stretch it comes nearest at 3.16 eV, where ε is 1.8 + 7.8i along a, −1.5 + 10i along b and −1.7 + 8.6i along c."]}, "run_times": {"this_property": ["r²SCAN single point with independent-particle optics (8 atoms, 336 k-points, 168-point k-mesh for the optics, 140 bands, k·p interpolation between the k-points): 2.2 min on 4 vCPUs (Intel Xeon)."]}}